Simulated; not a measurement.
{"formula": "Ag2Pd14Te9", "space_group": "I4/m", "property": "plasma frequency and Fermi velocity", "method": {"name": "r²SCAN", "program": "The DFT code and BoltzTraP2 26.3.1", "known_error": "In our tests on 28 metals, its plasma frequencies missed the measured ones by 13% in the median and were mostly too high, most of all in the magnets Fe and FeSn, at 1.7 and 2.6 times the measured."}, "notes": ["BoltzTraP2 interpolated the bands from 1221 irreducible k-points. The sums over the Fermi surface are at 300 K, without spin–orbit coupling. The plasma frequency is Drude's, unscreened. All electrons are taken to have one mean free path λ, which isn't calculated. Correlations that make electrons heavier are left out."], "values": {"plasma_frequency_eV": 2.26, "rms_fermi_velocity_1e5_m_per_s": 3.29, "resistivity_times_mean_free_path_1e-16_ohm_m2": 33.8, "lowest_plasma_frequency_eV": 1.92, "highest_plasma_frequency_eV": 2.41, "resistivity_times_mean_free_path_along_best_axis_1e-16_ohm_m2": 30.0, "resistivity_times_mean_free_path_along_worst_axis_1e-16_ohm_m2": 45.5}, "structure": {"cell": {"a": 9.032, "c": 11.97}, "sites": [["Ag", "4e", 0, 0, 0.3142], ["Pd", "4c", 0, 0.5, 0], ["Pd", "8h", 0.2948, 0.4063, 0], ["Pd", "16i", 0.0713, 0.2194, 0.1414], ["Te", "2a", 0, 0, 0], ["Te", "16i", 0.1278, 0.3105, 0.3539]], "relaxed_in": "r²SCAN", "starting_structure": "a measured one from the Crystallography Open Database"}, "ground_state": {"method": "r²SCAN", "program": "dft", "energy_above_hull_meV_per_atom": 40, "magnetic_order": "none"}, "notes_on_the_results": {"notes": ["The plasma frequency is 2.41 eV in the ab plane and 1.92 along c, with a root mean square of 2.26. On their own k-mesh, these sums have 0.35 states per eV and atom at the Fermi level.", "The resistivity times λ is 30.0 × 10⁻¹⁶ Ω m² in the ab plane and 45.5 along c, with a harmonic mean of 33.8."]}, "run_times": {"this_property": ["r²SCAN single point with band energies, 11 runs (25 atoms, 108 k-points): from 26 s (bands at 26 k-points) to 2.1 min (bands at 407 k-points) on 16 vCPUs (AMD EPYC), summing to 16 min.", "BoltzTraP2, band interpolation and Boltzmann transport, 5 runs (25 atoms): from 3 s (9 bands, 67 irreducible k-points) to 8 s (9 bands, 1,221 irreducible k-points) on 4 vCPUs (AMD EPYC), summing to 22 s.", "Together these used 4.2 vCPU-hours."]}}